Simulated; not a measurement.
{"formula": "Hf2CoNi6", "space_group": "C2/m", "property": "orbital make-up of the electronic states", "method": {"name": "r²SCAN, with Löwdin's projections of the states", "program": "our DFT code", "known_error": "In our tests on 61 crystals, our DFT code and VASP agreed within 0.05 eV on a centre and 1 point on a share nine times in ten, but another choice of orbitals often changes a share by 10 to 60% of itself, and typically moves a centre by 0.1 eV, or by 0.3 for an early metal's d and 0.7 for a metal's p."}, "notes": ["Our DFT code projects the states on free atoms' orbitals, made orthogonal by Löwdin's method, and our own script averages over energy, so counts and shares are approximate.", "A shell's centre is the mean energy of the middle 80% of its filled states, over all its element's atoms, and its marks are the means around their 10% and 90% points. Its count includes its share of the bonds, so a formally empty shell has one too.", "Energies are from the Fermi level, and states are counted down to −12 eV, or −17 for Hf 5d. A shell may have gaps between its marks, so its centre is a mean and needn't be a level. Weight in a distant band can pull a mark far out, and the centre too.", "Densities of states are of both spins, and are converged to about 5%, except beside narrow peaks and in dips. Those at the Fermi level are averaged over about 0.1 eV, so beside a steep edge they take in its tail.", "The rest of the states lies in shells that aren't named, such as most elements' outer s, or in no orbital, as between the atoms. Most metals' empty p shells aren't projected on, so their neighbours' counts and shares take in part of that weight.", "These states are calculated without spin–orbit coupling, which would split Hf 5d.", "The remaining notes are on the crystal's structure and ground state.", "r²SCAN puts the magnetic metals Cr, Fe and Co too low in energy beside many of their compounds, so one that has been made can seem unstable, most of all where that element is among its competing phases.", "r²SCAN can give a metal moments that are too large, or that the real one lacks, and can choose the wrong order."], "values": {"filled_shells": {"Hf 5d": {"electrons_per_atom": 3.2, "centre_eV": -2.86, "lower_mark_eV": -5.1, "upper_mark_eV": -0.6}, "Co 3d": {"electrons_per_atom": 7.8, "centre_eV": -2.46, "lower_mark_eV": -4.5, "upper_mark_eV": -0.5}, "Ni 3d": {"electrons_per_atom": 8.8, "centre_eV": -2.09, "lower_mark_eV": -3.9, "upper_mark_eV": -0.7}}, "states_at_the_fermi_level_per_eV_per_atom": 0.78, "mean_states_per_eV_per_atom_in_ranges_from_the_fermi_level": {"−1.5 to 0 eV": 1.75, "−0.3 to 0 eV": 0.86, "0 to 0.3 eV": 0.77, "0 to 1.5 eV": 0.63}, "shares_at_the_fermi_level_percent": {"Ni 3d": 55, "Hf 5d": 17, "Co 3d": 16, "the rest": 13}, "states_at_the_fermi_level_per_eV_per_atom_of_its_element": {"Hf 5d": 0.59, "Co 3d": 1.11, "Ni 3d": 0.64}}, "structure": {"cell": {"a": 4.642, "b": 8.071, "c": 6.234, "beta": 105.58}, "sites": [["Hf", "4i", 0.3975, 0, 0.7282], ["Co", "2a", 0, 0, 0], ["Ni", "4e", 0.25, 0.25, 0], ["Ni", "8j", 0.1226, 0.1653, 0.3448]], "relaxed_in": "r²SCAN", "starting_structure": "a calculated one, made by putting other elements into a structure from the Materials Project or the Crystallography Open Database and relaxing it with the learned potential PET-OMat"}, "ground_state": {"method": "r²SCAN", "program": "our DFT code", "energy_above_hull_meV_per_atom": 62, "magnetic_order": "ferromagnetic"}, "notes_on_the_results": {"notes": ["Within 1.5 eV of the Fermi level the density of states, per eV and atom and averaged over about 0.1 eV, is highest (2.49) at −1.10 eV. Within 1.5 eV of the Fermi level it is lowest (0.51) at +1.15 eV."]}, "run_times": {"this_property": ["Our DFT code, r²SCAN single point with density of states (9 atoms, 486 k-points, 3,179-point k-mesh for the density of states, spin-polarised): 2.0 min on 16 vCPUs (AMD EPYC)."]}}